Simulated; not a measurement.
{"formula": "RuBi4Cl2", "space_group": "I4/m", "property": "electric field gradients and quadrupole couplings", "method": {"name": "r²SCAN+rVV10", "program": "dft", "known_error": "In our tests on 74 crystals, 83 quadrupole couplings of various elements lay typically 10% from the measured ones, and within 25% four times in five, though small ones can be far off."}, "notes": ["The gradients are for atoms at rest. Vzz is the tensor's principal value of largest size. A coupling is the size of eQVzz/h, for the isotope's tabulated quadrupole moment Q (Stone, IAEA, INDC(NDS)-0833, 2021, and for Bi arXiv:2503.19488). A site's number counts its element's sites in the structure's order. The gradients are calculated with harder PAW data than usual, which can change the gradients at elements other than Bi by about a tenth.", "Spin–orbit coupling is left out, which can move the gradients at and beside Bi. In our tests it moved some heavy elements' by next to nothing, and Bi's in Bi₂Se₃ by over half.", "The remaining notes are on the crystal's structure and ground state.", "The ground state's two gaps alone don't show whether spin–orbit coupling has inverted the bands.", "Without spin–orbit coupling, the gap in r²SCAN+rVV10 of a compound of Pb, Bi or Po can be far wider than the real one, as it is in PbTe and Bi₂Te₃."], "caution": "Some of these results are doubtful; see the notes after them.", "values": {"sites": {"Ru": {"Vzz_1e21_V_per_m2": -4.05, "asymmetry": 0.0, "isotope": "101Ru", "quadrupole_coupling_size_MHz": 45.1, "highest_NQR_line_MHz": 13.5}, "Bi1": {"Vzz_1e21_V_per_m2": 130, "asymmetry": 0.43, "Vzz_axis": "at right angles to c (towards a neighbouring Cl)", "isotope": "209Bi", "quadrupole_coupling_size_MHz": 1324, "highest_NQR_line_MHz": 217}, "Bi2": {"Vzz_1e21_V_per_m2": 36.2, "asymmetry": 0.29, "Vzz_axis": "at right angles to c", "isotope": "209Bi", "quadrupole_coupling_size_MHz": 369, "highest_NQR_line_MHz": 61.2}, "Cl": {"Vzz_1e21_V_per_m2": 7.84, "asymmetry": 0.96, "isotope": "35Cl", "quadrupole_coupling_size_MHz": 15.5, "highest_NQR_line_MHz": 8.85}}}, "structure": {"cell": {"a": 11.086, "c": 6.759}, "sites": [["Ru", "4e", 0, 0, 0.209], ["Bi", "8h", 0.1133, 0.1821, 0], ["Bi", "8h", 0.3116, 0.4604, 0], ["Cl", "8h", 0.0803, 0.6519, 0]], "relaxed_in": "r²SCAN+rVV10", "starting_structure": "a calculated one, made by putting other elements into a structure from the Materials Project or the Crystallography Open Database and relaxing it with the learned potential PET-OMat"}, "ground_state": {"method": "r²SCAN+rVV10", "program": "dft", "energy_above_hull_meV_per_atom": 6, "magnetic_order": "none"}, "notes_on_the_results": {"notes": ["By Löwdin's projections, Bi1's p orbital along the axis of Vzz holds 0.58 electrons, and the two across it 1.05 each on average; Bi2's p orbital along the axis of Vzz holds 0.87 electrons, and the two across it 1.03 each on average. These counts move charge from anions to cations, so they compare only between sites with like neighbours, and to about 0.03 electron. In our tests such counts followed large changes of a gradient, but not always those of about 10%.", "Where the asymmetry is near 1, Vzz's sign and axis say little.", "The remaining notes are on the crystal's structure and ground state.", "The crystal's relaxation moved far from the starting structure.", "The crystal's strongest bonds, judged by their lengths, formed chains before its relaxation, and now form a three-dimensional network.", "The crystal lies 6 meV per atom above another structure of this formula, one built by analogy with a form of RuBi₄I₂, in space group P-1."]}, "run_times": {"this_property": ["r²SCAN+rVV10 single point with electric field gradients (14 atoms, 96 k-points, 800 eV cutoff): 6.1 min on 4 vCPUs (Intel Xeon).", "r²SCAN+rVV10 single point (14 atoms, 96 k-points): 50 s on 4 vCPUs (Intel Xeon).", "Together these used 28 vCPU-minutes."]}}